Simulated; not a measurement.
{"material": "NiIn with Ag on 4 of 12 Ni sites", "family": "alloyed compounds of solder joints and wire bonds", "design": {"compound": "NiIn", "pad_additive": "Ag", "pad_percent": 30, "solder_additive": "none", "solder_percent": 20}, "formula": "Ni2AgIn3", "started_from": "a structure of the plain compound from a list of calculated crystals, which a learned potential may have relaxed", "space_group_of_that_start": "P6/mmm", "method": "r²SCAN, at 0 K, with the cell and atoms relaxed and without spin–orbit coupling", "check_against_measurements": {"summary": "For plain compounds the change of volume passed its check against diffraction, where differences between two missed by 1.6 percentage points (root mean square, 106 crystals), or 2.1 for those of Fe and Co (19). So did an additive's effect on it in alloys without Fe or Co, missing by 0.8 in 10 series. The heat was compared with calorimetry on 52 crystals, and on 11 additions, whose effects it missed by 3.7 kJ for each mole of atoms, against a bar of 2.5, and the energy above rivals is unchecked.", "properties": {"change of volume": {"bar": "missed, with an error in an additive's effect of 1.01 percentage points in alloys with Fe or Co, the only ones that missed, against a bar of 1 and 1.7 for predicting no change", "least_change_taken_as_resolved": "2.2 percentage points"}, "heat of reaction": {"bar": "missed, with an error in a change of 11 kJ for each mole of atoms, against a bar of 8 and 27 for predicting no change", "least_change_taken_as_resolved": "11.1 kJ/mol of atoms"}}}, "warnings": "The compound is in the lowest of the ordered structures that were tried, which isn't always the one that is known, and it may form only when hot or under pressure. Most measured compounds of Cu, Ni, Fe and Co give out more heat than is calculated, so a positive heat needn't mean that one doesn't form. The rivals are the elements and a list of binary compounds, calculated in the same way, with no solid solutions or ternary compounds. Phonons aren't tested.", "volume_change_on_forming_from_the_solid_elements_percent": -4.09, "heat_of_formation_kJ_per_mole_of_atoms": -12.88, "energy_above_its_rivals_kJ_per_mole_of_atoms": 5.04, "rivals_lowest_mixture_by_shares_of_the_atoms": {"Ag": 0.167, "Ni2In3": 0.833}, "largest_move_of_an_atom_on_relaxing_angstrom": 0.3, "largest_strain_of_the_cells_shape_percent": 3.7, "passes_the_test_of_stability": false, "test_of_stability": "On relaxing, no atom moves by over 0.6 Å and the cell's shape strains by at most 12%. The crystal also lies at most 5 kJ for each mole of atoms above its rivals, or, if the compound without additives already lies above its own rivals, at most 5 kJ more than that.", "volume_cubic_angstrom_per_atom": 18.725, "density_g_per_cm3": 8.42, "structure_before_relaxing": {"cell_angstrom": [[2.6926, -4.6638, 0.0], [2.6926, 4.6638, 0.0], [0.0, 0.0, 4.4702]], "symbols": ["In", "In", "In", "Ag", "Ni", "Ni"], "fractional_positions": [[0.66667, 0.33333, 0.5], [0.33333, 0.66667, 0.5], [-0.0, 0.0, 0.0], [0.5, 0.5, 0.0], [0.5, -0.0, 0.0], [-0.0, 0.5, 0.0]]}, "structure_after_relaxing": {"cell_angstrom": [[2.793, -4.5673, 0.0], [2.793, 4.5673, 0.0], [0.0, 0.0, 4.4039]], "symbols": ["In", "In", "In", "Ag", "Ni", "Ni"], "fractional_positions": [[0.69985, 0.30015, 0.5], [0.30015, 0.69985, 0.5], [-0.0, 0.0, 0.0], [0.5, 0.5, 0.0], [0.5, 0.0, 0.0], [0.0, 0.5, 0.0]]}, "additives_sites": "One ordered arrangement, the lowest that the learned potential PET-MAD found on relaxing candidates. It also gave the starting volume.", "unused_percentage": "Where the design's additive is \"none\", nothing is added, and the percentage beside it has no effect.", "run_times": ["search of arrangements with the learned potential PET-MAD (24 atoms): 40 s on 16 vCPUs (AMD EPYC).", "r²SCAN relaxation of the cell (6 atoms): 411 s on 4 vCPUs (Intel Xeon).", "r²SCAN relaxation of the cell (6 atoms): 128 s on 16 vCPUs (Intel Xeon).", "r²SCAN bands in the DFT code (6 atoms): 26 s on 16 vCPUs (Intel Xeon)."]}